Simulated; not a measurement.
{"material": "Si₀.₅Ge₀.₅/Si₀.₉₀₆₂₅Sn₀.₀₉₃₇₅ on Si₀.₅Ge₀.₅(110)", "family": "junctions of silicon, germanium and tin", "design": {"substrate": "Si0.5Ge0.5", "face": "110", "first": "Si0.5Ge0.5", "second": "Si0.90625Sn0.09375"}, "junction": "Si₀.₅Ge₀.₅/Si₀.₉₀₆₂₅Sn₀.₀₉₃₇₅ on Si₀.₅Ge₀.₅(110)", "substrate": "Si0.5Ge0.5", "face": "110", "method": "VASP. Each layer is strained to the substrate's lattice and relaxed in r²SCAN+rVV10. Its band edges are HSE06's, plus the shift that spin–orbit coupling gives the valence edge in r²SCAN. A superlattice of the two, relaxed in r²SCAN, lines them up. An alloy's conduction edge is the centre of its lowest unfolded valley. Its valence edge comes from the centre of its cell's three top levels, split again by the standard three-band formula, with its parents' calculated splitting under this strain and the cell's own strength of spin–orbit coupling.", "check_against_measurements": {"summary": "Against 19 measured junctions on (001), the barrier for holes missed by 0.10 eV on average, which passed narrowly. Most were measured by only one laboratory each, 17 have pure silicon as one side, and only three differ in tin, by up to 10%. The four barriers for electrons all join silicon to alloys with at most 35% germanium, so those in germanium-rich or tin alloys are unchecked, as are junctions of germanium with its tin alloys, the (110) face and the gaps.", "properties": {"barrier for holes": {"bar": "met", "least_change_taken_as_resolved": "0.2 eV"}, "barrier for electrons": {"bar": "missed, with only four measured junctions against the six needed, though those were 0.05 eV off on average", "least_change_taken_as_resolved": "0.2 eV"}}}, "limits": "The atoms are at rest and the interfaces abrupt. Each layer is taken as coherent and uniform, whether or not it could be grown so. This method's gaps are mostly too small, by up to about 0.3 eV in cubic III–V compounds, 0.5 in cubic II–VI ones and 0.9 in ZnO, so it can close a narrow gap that is really open. Against the centre of the top levels in cells of 256 atoms, in r²SCAN without spin–orbit coupling, an alloy's valence edge was mostly within 0.04 eV, but up to 0.12 too low in alloys of very unlike anions, whose highest, partly localised level lay up to 0.18 above it. The small cell also mixes the valleys, so the conduction edge can lie 0.3 eV above the cell's lowest level, and is then uncertain by about 0.1.", "definition": "A barrier is the step in energy that a carrier meets in passing from the first layer into the second, as the mean of the superlattice's two interfaces. For electrons it is the second layer's conduction edge less the first's, and for holes the first layer's valence edge less the second's.", "barriers_eV": {"HSE06": {"electrons": -0.24, "holes": 0.109}, "HSE06 with spin–orbit coupling": {"electrons": -0.24, "holes": 0.113}}, "alignment_as_calculated": "of type II, with electrons in the second layer and holes in the first, whose edges lie 0.75 eV apart, though its smaller barrier is near enough to zero for the method's error to change the type", "first_layer": {"material": "Si0.5Ge0.5", "cell": "one special quasirandom structure of 32 atoms", "unstrained_a_by_Vegards_law_A": 5.541, "mean_strain_in_plane_percent": 0.0, "strain_along_growth_axis_percent": -0.19, "mean_tensile_stress_in_plane_GPa": 0.3, "mean_bond_lengths_A": {"Ge–Ge": 2.439, "Si–Ge": 2.397, "Si–Si": 2.359}, "band_gap_eV": {"HSE06": 1.05, "HSE06 with spin–orbit coupling": 0.991}, "HSE06_valleys_above_conduction_edge_eV": {"Δ": [0.02, 0.02, 0.0], "X": [0.17, 0.17, 0.13], "L": [0.42, 0.42, 0.44, 0.44], "Γ": [1.46]}, "splitting_of_top_two_valence_bands_from_its_parents_under_this_strain_eV": 0.0, "small_cells_own_highest_level_above_the_valence_edge_eV": 0.014, "structure_before_relaxing": {"cell_A": [[7.836, 0.0, 0.0], [0.0, 11.082, 0.0], [0.0, 0.0, 7.836]], "symbols": ["Ge", "Si", "Ge", "Ge", "Ge", "Si", "Si", "Si", "Ge", "Ge", "Si", "Ge", "Ge", "Ge", "Ge", "Si", "Si", "Si", "Si", "Ge", "Si", "Si", "Ge", "Si", "Si", "Ge", "Ge", "Ge", "Si", "Ge", "Si", "Si"], "positions_A": [[0.0, 0.0, 0.98], [0.0, 1.385, 2.939], [1.959, 2.77, 2.939], [1.959, 4.156, 0.98], [0.0, 0.0, 4.898], [0.0, 1.385, 6.857], [1.959, 2.77, 6.857], [1.959, 4.156, 4.898], [0.0, 5.541, 0.98], [0.0, 6.926, 2.939], [1.959, 8.312, 2.939], [1.959, 9.697, 0.98], [0.0, 5.541, 4.898], [0.0, 6.926, 6.857], [1.959, 8.312, 6.857], [1.959, 9.697, 4.898], [3.918, 0.0, 0.98], [3.918, 1.385, 2.939], [5.877, 2.77, 2.939], [5.877, 4.156, 0.98], [3.918, 0.0, 4.898], [3.918, 1.385, 6.857], [5.877, 2.77, 6.857], [5.877, 4.156, 4.898], [3.918, 5.541, 0.98], [3.918, 6.926, 2.939], [5.877, 8.312, 2.939], [5.877, 9.697, 0.98], [3.918, 5.541, 4.898], [3.918, 6.926, 6.857], [5.877, 8.312, 6.857], [5.877, 9.697, 4.898]]}, "structure_after_relaxing": {"cell_A": [[7.836, 0.0, 0.0], [0.0, 11.082, 0.0], [0.0, 0.0, 7.821]], "symbols": ["Ge", "Si", "Ge", "Ge", "Ge", "Si", "Si", "Si", "Ge", "Ge", "Si", "Ge", "Ge", "Ge", "Ge", "Si", "Si", "Si", "Si", "Ge", "Si", "Si", "Ge", "Si", "Si", "Ge", "Ge", "Ge", "Si", "Ge", "Si", "Si"], "positions_A": [[0.0, 0.056, 0.978], [-0.028, 1.412, 2.95], [1.974, 2.743, 2.963], [1.99, 4.135, 0.947], [-0.0, -0.003, 4.888], [0.028, 1.412, 6.826], [1.974, 2.744, 6.813], [1.989, 4.134, 4.916], [-0.0, 5.544, 0.978], [0.031, 6.956, 2.951], [1.977, 8.337, 2.963], [1.99, 9.72, 1.009], [0.0, 5.485, 4.888], [-0.031, 6.956, 6.825], [1.976, 8.337, 6.814], [1.989, 9.718, 4.86], [3.918, 0.052, 0.978], [3.946, 1.359, 2.947], [5.862, 2.744, 2.964], [5.846, 4.135, 1.008], [3.918, -0.002, 4.888], [3.89, 1.359, 6.829], [5.862, 2.743, 6.813], [5.847, 4.134, 4.86], [3.918, 5.541, 0.978], [3.887, 6.897, 2.948], [5.86, 8.337, 2.963], [5.846, 9.72, 0.946], [3.918, 5.487, 4.888], [3.949, 6.897, 6.828], [5.859, 8.337, 6.813], [5.847, 9.718, 4.916]]}}, "second_layer": {"material": "Si0.90625Sn0.09375", "cell": "one special quasirandom structure of 32 atoms", "unstrained_a_by_Vegards_law_A": 5.535, "mean_strain_in_plane_percent": 0.11, "strain_along_growth_axis_percent": -0.09, "mean_tensile_stress_in_plane_GPa": 0.4, "mean_bond_lengths_A": {"Si–Si": 2.37, "Si–Sn": 2.527, "Sn–Sn": 2.692}, "band_gap_eV": {"HSE06": 0.918, "HSE06 with spin–orbit coupling": 0.863}, "HSE06_valleys_above_conduction_edge_eV": {"Δ": [0.06, 0.06, 0.0], "X": [0.14, 0.17, 0.07], "L": [0.84, 0.86, 0.88, 0.88], "Γ": [1.89]}, "splitting_of_top_two_valence_bands_from_its_parents_under_this_strain_eV": 0.009, "small_cells_own_highest_level_above_the_valence_edge_eV": 0.066, "structure_before_relaxing": {"cell_A": [[7.836, 0.0, 0.0], [0.0, 11.082, 0.0], [0.0, 0.0, 7.823]], "symbols": ["Si", "Si", "Si", "Si", "Si", "Si", "Si", "Si", "Si", "Si", "Si", "Si", "Si", "Si", "Sn", "Si", "Si", "Si", "Si", "Si", "Si", "Si", "Si", "Si", "Si", "Si", "Si", "Si", "Si", "Sn", "Si", "Sn"], "positions_A": [[0.0, 0.0, 0.978], [0.0, 1.385, 2.933], [1.959, 2.77, 2.933], [1.959, 4.156, 0.978], [0.0, 0.0, 4.889], [0.0, 1.385, 6.845], [1.959, 2.77, 6.845], [1.959, 4.156, 4.889], [0.0, 5.541, 0.978], [0.0, 6.926, 2.933], [1.959, 8.312, 2.933], [1.959, 9.697, 0.978], [0.0, 5.541, 4.889], [0.0, 6.926, 6.845], [1.959, 8.312, 6.845], [1.959, 9.697, 4.889], [3.918, 0.0, 0.978], [3.918, 1.385, 2.933], [5.877, 2.77, 2.933], [5.877, 4.156, 0.978], [3.918, 0.0, 4.889], [3.918, 1.385, 6.845], [5.877, 2.77, 6.845], [5.877, 4.156, 4.889], [3.918, 5.541, 0.978], [3.918, 6.926, 2.933], [5.877, 8.312, 2.933], [5.877, 9.697, 0.978], [3.918, 5.541, 4.889], [3.918, 6.926, 6.845], [5.877, 8.312, 6.845], [5.877, 9.697, 4.889]]}, "structure_after_relaxing": {"cell_A": [[7.836, 0.0, 0.0], [0.0, 11.082, 0.0], [0.0, 0.0, 7.821]], "symbols": ["Si", "Si", "Si", "Si", "Si", "Si", "Si", "Si", "Si", "Si", "Si", "Si", "Si", "Si", "Sn", "Si", "Si", "Si", "Si", "Si", "Si", "Si", "Si", "Si", "Si", "Si", "Si", "Si", "Si", "Sn", "Si", "Sn"], "positions_A": [[-0.009, 0.05, 1.02], [-0.003, 1.442, 2.915], [1.938, 2.768, 2.914], [1.937, 4.123, 0.998], [0.091, 0.152, 4.852], [0.019, 1.417, 6.863], [1.959, 2.796, 6.862], [1.937, 4.127, 4.866], [0.001, 5.485, 1.002], [0.014, 6.901, 2.914], [1.955, 8.32, 2.925], [1.951, 9.823, 1.109], [-0.023, 5.513, 4.867], [-0.077, 6.799, 6.866], [1.852, 8.425, 6.833], [1.947, 9.835, 4.743], [3.94, 0.027, 0.999], [3.921, 1.442, 2.914], [5.895, 2.748, 2.931], [5.89, 4.104, 1.014], [3.832, 0.128, 4.867], [3.898, 1.415, 6.861], [5.875, 2.769, 6.842], [5.888, 4.105, 4.849], [3.908, 5.388, 1.111], [3.898, 6.893, 2.908], [5.875, 8.204, 2.823], [5.903, 9.714, 1.011], [3.926, 5.417, 4.749], [4.001, 6.802, 6.857], [6.001, 8.302, 6.972], [5.896, 9.712, 4.874]]}}, "superlattice_before_relaxing": {"cell_A": [[7.836, 0.0, 0.0], [0.0, 11.082, 0.0], [0.0, 0.0, 31.283]], "symbols": ["Ge", "Si", "Ge", "Ge", "Ge", "Si", "Si", "Si", "Ge", "Ge", "Si", "Ge", "Ge", "Ge", "Ge", "Si", "Si", "Si", "Si", "Ge", "Si", "Si", "Ge", "Si", "Si", "Ge", "Ge", "Ge", "Si", "Ge", "Si", "Si", "Ge", "Si", "Ge", "Ge", "Ge", "Si", "Si", "Si", "Ge", "Ge", "Si", "Ge", "Ge", "Ge", "Ge", "Si", "Si", "Si", "Si", "Ge", "Si", "Si", "Ge", "Si", "Si", "Ge", "Ge", "Ge", "Si", "Ge", "Si", "Si", "Si", "Si", "Si", "Si", "Si", "Si", "Si", "Si", "Si", "Si", "Si", "Si", "Si", "Si", "Sn", "Si", "Si", "Si", "Si", "Si", "Si", "Si", "Si", "Si", "Si", "Si", "Si", "Si", "Si", "Sn", "Si", "Sn", "Si", "Si", "Si", "Si", "Si", "Si", "Si", "Si", "Si", "Si", "Si", "Si", "Si", "Si", "Sn", "Si", "Si", "Si", "Si", "Si", "Si", "Si", "Si", "Si", "Si", "Si", "Si", "Si", "Si", "Sn", "Si", "Sn"], "positions_A": [[0.0, 0.056, 0.978], [7.808, 1.412, 2.95], [1.974, 2.743, 2.963], [1.99, 4.135, 0.947], [0.0, 11.079, 4.888], [0.028, 1.412, 6.826], [1.974, 2.744, 6.813], [1.989, 4.134, 4.916], [7.836, 5.544, 0.978], [0.031, 6.956, 2.951], [1.977, 8.337, 2.963], [1.99, 9.72, 1.009], [0.0, 5.485, 4.888], [7.805, 6.956, 6.825], [1.976, 8.337, 6.814], [1.989, 9.718, 4.86], [3.918, 0.052, 0.978], [3.946, 1.359, 2.947], [5.862, 2.744, 2.964], [5.846, 4.135, 1.008], [3.918, 11.08, 4.888], [3.89, 1.359, 6.829], [5.862, 2.743, 6.813], [5.847, 4.134, 4.86], [3.918, 5.541, 0.978], [3.887, 6.897, 2.948], [5.86, 8.337, 2.963], [5.846, 9.72, 0.946], [3.918, 5.487, 4.888], [3.949, 6.897, 6.828], [5.859, 8.337, 6.813], [5.847, 9.718, 4.916], [0.0, 0.056, 8.799], [7.808, 1.412, 10.771], [1.974, 2.743, 10.784], [1.99, 4.135, 8.768], [0.0, 11.079, 12.709], [0.028, 1.412, 14.647], [1.974, 2.744, 14.634], [1.989, 4.134, 12.737], [7.836, 5.544, 8.799], [0.031, 6.956, 10.772], [1.977, 8.337, 10.784], [1.99, 9.72, 8.83], [0.0, 5.485, 12.709], [7.805, 6.956, 14.646], [1.976, 8.337, 14.635], [1.989, 9.718, 12.681], [3.918, 0.052, 8.799], [3.946, 1.359, 10.768], [5.862, 2.744, 10.784], [5.846, 4.135, 8.829], [3.918, 11.08, 12.709], [3.89, 1.359, 14.65], [5.862, 2.743, 14.634], [5.847, 4.134, 12.681], [3.918, 5.541, 8.799], [3.887, 6.897, 10.769], [5.86, 8.337, 10.783], [5.846, 9.72, 8.767], [3.918, 5.487, 12.709], [3.949, 6.897, 14.649], [5.859, 8.337, 14.634], [5.847, 9.718, 12.737], [7.827, 0.05, 16.662], [7.833, 1.442, 18.557], [1.938, 2.768, 18.556], [1.937, 4.123, 16.64], [0.091, 0.152, 20.494], [0.019, 1.417, 22.505], [1.959, 2.796, 22.504], [1.937, 4.127, 20.508], [0.001, 5.485, 16.643], [0.014, 6.901, 18.556], [1.955, 8.32, 18.566], [1.951, 9.823, 16.751], [7.813, 5.513, 20.509], [7.759, 6.799, 22.508], [1.852, 8.425, 22.475], [1.947, 9.835, 20.384], [3.94, 0.027, 16.641], [3.921, 1.442, 18.556], [5.895, 2.748, 18.573], [5.89, 4.104, 16.656], [3.832, 0.128, 20.509], [3.898, 1.415, 22.503], [5.875, 2.769, 22.484], [5.888, 4.105, 20.49], [3.908, 5.388, 16.752], [3.898, 6.893, 18.55], [5.875, 8.204, 18.465], [5.903, 9.714, 16.653], [3.926, 5.417, 20.391], [4.001, 6.802, 22.499], [6.001, 8.302, 22.614], [5.896, 9.712, 20.516], [7.827, 0.05, 24.482], [7.833, 1.442, 26.378], [1.938, 2.768, 26.376], [1.937, 4.123, 24.46], [0.091, 0.152, 28.315], [0.019, 1.417, 30.325], [1.959, 2.796, 30.325], [1.937, 4.127, 28.329], [0.001, 5.485, 24.464], [0.014, 6.901, 26.376], [1.955, 8.32, 26.387], [1.951, 9.823, 24.572], [7.813, 5.513, 28.33], [7.759, 6.799, 30.328], [1.852, 8.425, 30.295], [1.947, 9.835, 28.205], [3.94, 0.027, 24.462], [3.921, 1.442, 26.377], [5.895, 2.748, 26.394], [5.89, 4.104, 24.476], [3.832, 0.128, 28.33], [3.898, 1.415, 30.324], [5.875, 2.769, 30.305], [5.888, 4.105, 28.311], [3.908, 5.388, 24.573], [3.898, 6.893, 26.371], [5.875, 8.204, 26.286], [5.903, 9.714, 24.474], [3.926, 5.417, 28.212], [4.001, 6.802, 30.32], [6.001, 8.302, 30.435], [5.896, 9.712, 28.337]]}, "superlattice_after_relaxing": {"cell_A": [[7.836, 0.0, 0.0], [0.0, 11.082, 0.0], [0.0, 0.0, 31.283]], "symbols": ["Ge", "Si", "Ge", "Ge", "Ge", "Si", "Si", "Si", "Ge", "Ge", "Si", "Ge", "Ge", "Ge", "Ge", "Si", "Si", "Si", "Si", "Ge", "Si", "Si", "Ge", "Si", "Si", "Ge", "Ge", "Ge", "Si", "Ge", "Si", "Si", "Ge", "Si", "Ge", "Ge", "Ge", "Si", "Si", "Si", "Ge", "Ge", "Si", "Ge", "Ge", "Ge", "Ge", "Si", "Si", "Si", "Si", "Ge", "Si", "Si", "Ge", "Si", "Si", "Ge", "Ge", "Ge", "Si", "Ge", "Si", "Si", "Si", "Si", "Si", "Si", "Si", "Si", "Si", "Si", "Si", "Si", "Si", "Si", "Si", "Si", "Sn", "Si", "Si", "Si", "Si", "Si", "Si", "Si", "Si", "Si", "Si", "Si", "Si", "Si", "Si", "Sn", "Si", "Sn", "Si", "Si", "Si", "Si", "Si", "Si", "Si", "Si", "Si", "Si", "Si", "Si", "Si", "Si", "Sn", "Si", "Si", "Si", "Si", "Si", "Si", "Si", "Si", "Si", "Si", "Si", "Si", "Si", "Si", "Sn", "Si", "Sn"], "positions_A": [[-0.013, 0.14, 1.0], [7.799, 1.409, 3.018], [1.969, 2.71, 3.006], [1.965, 4.092, 0.99], [0.004, 11.052, 4.932], [0.03, 1.404, 6.86], [1.975, 2.74, 6.845], [1.995, 4.13, 4.943], [7.826, 5.513, 0.959], [0.029, 6.956, 2.935], [1.979, 8.342, 3.001], [1.978, 9.836, 1.132], [0.009, 5.492, 4.897], [7.81, 6.95, 6.856], [1.98, 8.331, 6.87], [1.996, 9.697, 4.914], [3.947, 0.09, 0.97], [3.966, 1.353, 2.973], [5.875, 2.733, 3.016], [5.87, 4.044, 1.01], [3.92, 11.069, 4.916], [3.892, 1.357, 6.855], [5.866, 2.742, 6.84], [5.848, 4.149, 4.891], [3.925, 5.408, 1.124], [3.894, 6.892, 2.997], [5.863, 8.344, 3.007], [5.881, 9.74, 1.001], [3.917, 5.497, 4.945], [3.949, 6.891, 6.888], [5.86, 8.327, 6.862], [5.846, 9.705, 4.97], [-0.0, 0.056, 8.84], [7.808, 1.412, 10.812], [1.974, 2.739, 10.83], [1.99, 4.125, 8.808], [-0.003, 11.084, 12.75], [0.021, 1.373, 14.726], [1.964, 2.734, 14.714], [1.985, 4.114, 12.797], [7.838, 5.536, 8.837], [0.032, 6.95, 10.819], [1.979, 8.335, 10.826], [1.991, 9.722, 8.875], [-0.0, 5.478, 12.768], [7.803, 6.938, 14.728], [1.967, 8.343, 14.668], [1.986, 9.722, 12.717], [3.92, 0.052, 8.832], [3.947, 1.356, 10.805], [5.862, 2.739, 10.828], [5.848, 4.126, 8.868], [3.92, 11.085, 12.751], [3.894, 1.351, 14.707], [5.869, 2.75, 14.714], [5.849, 4.118, 12.734], [3.918, 5.528, 8.845], [3.885, 6.885, 10.81], [5.858, 8.33, 10.823], [5.847, 9.717, 8.81], [3.917, 5.475, 12.75], [3.948, 6.908, 14.667], [5.865, 8.351, 14.672], [5.849, 9.718, 12.768], [7.837, -0.026, 16.633], [7.843, 1.444, 18.487], [1.945, 2.796, 18.516], [1.961, 4.161, 16.6], [0.089, 0.182, 20.448], [0.018, 1.425, 22.469], [1.959, 2.799, 22.472], [1.932, 4.127, 20.481], [0.011, 5.512, 16.658], [0.017, 6.9, 18.566], [1.953, 8.313, 18.531], [1.962, 9.709, 16.632], [7.807, 5.507, 20.498], [7.753, 6.806, 22.478], [1.849, 8.431, 22.417], [1.94, 9.858, 20.328], [3.912, -0.012, 16.649], [3.906, 1.446, 18.529], [5.885, 2.759, 18.522], [5.871, 4.188, 16.653], [3.829, 0.14, 20.481], [3.896, 1.418, 22.476], [5.872, 2.77, 22.456], [5.89, 4.088, 20.46], [3.903, 5.518, 16.611], [3.892, 6.899, 18.507], [5.875, 8.196, 18.421], [5.868, 9.698, 16.6], [3.929, 5.401, 20.335], [4.002, 6.808, 22.438], [6.0, 8.315, 22.563], [5.899, 9.73, 20.46], [7.827, 0.052, 24.438], [7.833, 1.443, 26.332], [1.938, 2.772, 26.33], [1.938, 4.132, 24.42], [0.093, 0.15, 28.268], [0.027, 1.458, 30.242], [1.971, 2.806, 30.245], [1.94, 4.145, 28.27], [-0.001, 5.491, 24.427], [0.012, 6.91, 26.329], [1.954, 8.324, 26.347], [1.95, 9.822, 24.526], [7.812, 5.519, 28.27], [7.757, 6.818, 30.248], [1.859, 8.425, 30.272], [1.948, 9.833, 28.173], [3.936, 0.029, 24.427], [3.919, 1.445, 26.339], [5.893, 2.751, 26.35], [5.887, 4.112, 24.438], [3.828, 0.124, 28.287], [3.895, 1.423, 30.265], [5.868, 2.762, 30.226], [5.885, 4.119, 28.258], [3.907, 5.402, 24.527], [3.899, 6.906, 26.33], [5.876, 8.214, 26.247], [5.901, 9.721, 24.431], [3.926, 5.43, 28.172], [3.996, 6.786, 30.307], [5.99, 8.288, 30.399], [5.893, 9.715, 28.308]]}, "run_times": ["r²SCAN+rVV10 relaxation of a strained layer in VASP, 2 runs (32 atoms): 837 to 1,113 s each on 16 vCPUs (AMD EPYC, Intel Xeon).", "r²SCAN and HSE06 levels of a strained layer in VASP, 2 runs (32 atoms): 581 to 1,594 s each on 16 vCPUs (AMD EPYC, Intel Xeon).", "r²SCAN levels of a strained layer, without and with spin–orbit coupling, in VASP, 2 runs (32 atoms): 269 to 522 s each on 16 vCPUs (Intel Xeon).", "r²SCAN relaxation of the superlattice in VASP (128 atoms): 1,207 s on 60 vCPUs (AMD EPYC)."]}